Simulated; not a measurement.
{"material": "WNi₄ on Ga₂AsSb(110)", "family": "metallic compounds on III–V and II–VI semiconductors", "design": {"semiconductor": "Ga2AsSb", "face": "(110)", "contact": "WNi4"}, "name": "WNi₄ on Ga₂AsSb(110)", "semiconductor": "Ga2AsSb", "semiconductor_face": "(110)", "contact": "WNi4", "contact_structure": "relaxed from COD 1523560", "contact_space_group": "I4/m", "spin": "none, so any magnetic order is left out", "terminating_element": null, "segregated_element": null, "method": "Periodic cells of alternating semiconductor and contact, each with two interfaces and its own orientation of the contact, which takes the strain. The learned potential PET-MAD chose each cell's endings and arrangement. Our DFT code then relaxed all but the semiconductor's middle in r²SCAN (PAW, 480 eV). A barrier joins r²SCAN's Fermi level to the bulk's HSE06 band edges through the electrostatic potential in that middle, with spin–orbit coupling in the valence edge. It and the interface energy are means of the cell's two interfaces. The interface energy is against the bulk semiconductor and the strained contact, whose strain energy is the learned potential's, at the chemical potentials given, which are in the middle of any range that is left free, and against the pure element for any added atoms. That with no reservoir has each cell at the potentials that favour it least, of those that the two crystals allow with the difference between the two mixed elements held as given. A relaxation has settled once its forces are under 0.12 eV/Å and the next step promises under 0.03 eV, or once they are under 0.35 eV/Å and two steps have gained under 0.03 eV.", "check_against_measurements": {"summary": "This method failed its comparison with measurements on such contacts. Against 47 published barriers of cleanly laid contacts on III–V crystals, nearly all pure metals and two on an antimony-covered face, it was 0.30 eV off (root mean square), and 0.19 eV too low on average. The difference between two contacts on one crystal was 0.22 eV off, which is worse than the 0.17 eV of predicting none, though the difference between two semiconductors under one metal did beat that. These compounds, the ordered alloys and interface energies are unchecked. So these values are this method's, and aren't known to be a real contact's.", "properties": {}}, "notes": ["arsenic's chemical potential is against its layers as r²SCAN relaxed them, which lie much further apart than in grey arsenic", "every interface is clean and at 0 K; the search lets the outer 3 to 4 Å of each crystal mix, which for a reactive metal can take up most or all of the contact, as that may be only 11 Å thick", "the search is short and can miss the lowest arrangement, and the barriers have no image lowering or band bending", "the k-mesh is shifted to leave out the zone's centre, so states at a band's very edge aren't sampled; a negative barrier means that the Fermi level lies in the band, and its size is rough", "VASP supplied the band edges' small steps from the k-mesh to the true extrema, and the spin–orbit shift", "the two mixed elements' chemical potentials differ as the energies of formation of GaAs and GaSb do, or as nearly as the contact allows", "Ga₂AsSb is an ordered crystal, which stands for the alloy with equal parts", "a parent compound's calculated gap is 0.2 to 0.4 eV too narrow, so this crystal's is probably narrower than the real alloy's"], "caution": "Some of these results are doubtful; see the notes after them.", "electron_barrier_eV": 0.17, "hole_barrier_eV": 0.24, "hse06_band_gap_eV": 0.41, "interface_energy_J_per_m2": 0.75, "interface_energy_with_no_reservoir_J_per_m2": 0.82, "values_are": "means over the cells", "cells_without_a_result": 0, "barrier_standard_error_eV": 0.07, "barrier_standard_error_is": "from the 0.14 eV by which such a contact's cells usually scatter", "chemical_potentials_against_the_elements_eV": {"Ga": -0.2, "As": -0.63, "Sb": -0.2, "W": -0.15, "Ni": -0.04}, "cells": [{"contact_face": "(110)", "contact_strains_percent": [3.9, -4.0], "area_angstrom2": 98.6, "formula": "As24Ga54Ni98Sb28W21", "electron_barrier_eV": 0.18, "hole_barrier_eV": 0.23, "interface_energy_J_per_m2": 0.59, "k_mesh": [4, 2, 1], "largest_force_eV_per_angstrom": 0.054, "relaxation_settled": true, "thickest_mixed_layer_angstrom": 1.1, "contact_atoms": 119, "contact_atoms_over_3.6_angstrom_from_the_semiconductors": 72, "structure_from_the_learned_potential": {"lattice_angstrom": [[-8.351, 0.0, 0.0], [-4.176, -11.811, 0.0], [-5.3, -5.695, 40.465]], "species": ["Ni", "Ni", "Ni", "Ni", "Ni", "Ni", "Ni", "W", "W", "W", "W", "W", "W", "W", "Ni", "Ni", "Ni", "Ni", "Ni", "Ni", "Ni", "Ni", "Ni", "Ni", "Ni", "Ni", "Ni", "Ni", "Ni", "Ni", "Ni", "Ni", "Ni", "Ni", "Ga", "Ga", "Sb", "Ga", "Sb", "Sb", "Sb", "Ga", "Ga", "Ni", "Ga", "As", "As", "As", "Ga", "Ga", "Ga", "As", "Ga", "Sb", "Ga", "Ga", "Ga", "Sb", "Sb", "Sb", "As", "Ga", "As", "Ga", "As", "Ga", "As", "Ga", "Ga", "Sb", "Ga", "Sb", "Ga", "Sb", "Ga", "Sb", "As", "Ga", "As", "Ga", "As", "Ga", "As", "Ga", "Ga", "Sb", "Ga", "Sb", "Ga", "Sb", "Ga", "Sb", "As", "Ga", "As", "Ga", "As", "Ga", "As", "Ga", "Ga", "Sb", "Ga", "Sb", "Ga", "Sb", "Ga", "Sb", "As", "As", "As", "As", "Ga", "Ga", "Ga", "Ga", "Ga", "Ga", "Sb", "Ga", "Ga", "Sb", "Sb", "Sb", "As", "Ga", "As", "Ga", "As", "As", "Ga", "Ga", "Ga", "Ga", "Sb", "Sb", "Sb", "Ga", "Sb", "Ga", "Ga", "Ni", "Ni", "Ni", "Ni", "Ni", "Ni", "Ni", "Ni", "Ni", "Ni", "Ni", "Ni", "Ni", "Ni", "Ni", "Ni", "Ni", "Ni", "Ni", "Ni", "Ni", "W", "W", "W", "W", "W", "W", "W", "Ni", "Ni", "Ni", "Ni", "Ni", "Ni", "Ni", "Ni", "Ni", "Ni", "Ni", "Ni", "Ni", "Ni", "Ni", "Ni", "Ni", "Ni", "Ni", "Ni", "Ni", "Ni", "Ni", "Ni", "Ni", "Ni", "Ni", "Ni", "W", "W", "W", "W", "W", "W", "W", "Ni", "Ni", "Ni", "Ni", "Ni", "Ni", "Ni", "Ni", "Ni", "Ni", "Ni", "Ni", "Ni", "Ni", "Ni", "Ni", "Ni", "Ni", "Ni", "Ni", "Ni"], "cartesian_positions_angstrom": [[-5.33, -10.478, -15.98], [-9.509, -8.8, -15.972], [-9.508, -5.378, -15.962], [-5.328, -3.702, -15.954], [-1.197, -2.015, -15.95], [-5.374, -0.345, -15.946], [-5.371, -7.098, -15.956], [-7.827, -10.486, -15.241], [-3.648, -8.794, -15.201], [-7.818, -3.683, -15.194], [-3.663, -5.427, -15.197], [-3.658, -1.973, -15.132], [-7.852, -0.33, -15.135], [-7.832, -7.116, -15.141], [-10.277, -7.087, -14.457], [-6.14, -8.854, -14.386], [-10.343, -10.457, -14.348], [-2.011, -3.72, -14.352], [-6.156, -2.063, -14.345], [-6.156, -5.356, -14.344], [-1.977, -0.246, -14.326], [-8.704, -2.038, -13.558], [-4.496, -7.165, -13.546], [-8.588, -5.309, -13.549], [-4.405, -3.728, -13.525], [-4.471, -0.217, -13.469], [-4.356, -10.407, -13.387], [-8.489, -9.074, -13.354], [-11.006, -8.629, -12.81], [-6.97, -7.138, -12.817], [-2.751, -5.53, -12.789], [-2.777, -1.921, -12.747], [-6.963, -0.475, -12.743], [-7.05, -3.506, -12.458], [-9.286, -7.126, -12.128], [-5.224, -2.037, -11.997], [-6.231, -9.459, -11.923], [-0.78, -0.459, -11.77], [-5.454, -5.333, -11.816], [-9.762, -3.78, -11.683], [-9.976, -10.458, -11.578], [-3.332, -0.104, -11.26], [-3.51, -7.141, -11.255], [-7.904, -5.471, -11.091], [-7.034, -3.262, -9.98], [-4.275, -1.514, -9.41], [-8.468, -1.288, -9.406], [-8.215, -7.099, -9.392], [-6.248, -8.636, -9.344], [-2.132, -2.655, -9.278], [-10.136, -8.766, -9.306], [-4.016, -7.609, -8.991], [-4.184, -0.192, -7.306], [-6.268, -4.289, -7.491], [-8.364, -0.059, -7.282], [-4.188, -5.893, -7.228], [-8.284, -5.929, -7.206], [-6.317, -10.348, -7.354], [-2.055, -4.404, -7.326], [-10.376, -10.388, -7.272], [-8.351, -7.381, -5.22], [-10.439, -8.755, -5.22], [-4.176, -7.381, -5.22], [-6.264, -8.755, -5.22], [-4.176, -1.476, -5.22], [-6.264, -2.85, -5.22], [-8.351, -1.476, -5.22], [-2.088, -2.85, -5.22], [-8.351, -6.008, -3.132], [-10.439, -10.334, -3.132], [-4.176, -6.008, -3.132], [-6.264, -10.334, -3.132], [-4.176, -0.103, -3.132], [-6.264, -4.429, -3.132], [-8.351, -0.103, -3.132], [-2.088, -4.429, -3.132], [-8.351, -7.381, -1.044], [-10.439, -8.755, -1.044], [-4.176, -7.381, -1.044], [-6.264, -8.755, -1.044], [-4.176, -1.476, -1.044], [-6.264, -2.85, -1.044], [-8.351, -1.476, -1.044], [-2.088, -2.85, -1.044], [-8.351, -6.008, 1.044], [-10.439, -10.334, 1.044], [-4.176, -6.008, 1.044], [-6.264, -10.334, 1.044], [-4.176, -0.103, 1.044], [-6.264, -4.429, 1.044], [-8.351, -0.103, 1.044], [-2.088, -4.429, 1.044], [-8.351, -7.381, 3.132], [-10.439, -8.755, 3.132], [-4.176, -7.381, 3.132], [-6.264, -8.755, 3.132], [-4.176, -1.476, 3.132], [-6.264, -2.85, 3.132], [-8.351, -1.476, 3.132], [-2.088, -2.85, 3.132], [-8.351, -6.008, 5.22], [-10.439, -10.334, 5.22], [-4.176, -6.008, 5.22], [-6.264, -10.334, 5.22], [-4.176, -0.103, 5.22], [-6.264, -4.429, 5.22], [-8.351, -0.103, 5.22], [-2.088, -4.429, 5.22], [-8.362, -7.484, 7.214], [-4.157, -1.448, 7.274], [-4.173, -7.394, 7.288], [-8.362, -1.447, 7.317], [-6.264, -2.805, 7.285], [-10.476, -8.792, 7.316], [-2.07, -2.835, 7.335], [-6.242, -8.831, 7.402], [-8.4, -6.071, 9.183], [-4.121, -5.921, 9.278], [-6.309, -4.533, 9.246], [-4.186, -0.034, 9.324], [-8.463, -0.12, 9.442], [-10.52, -10.369, 9.425], [-2.027, -4.383, 9.496], [-6.279, -10.226, 9.688], [-4.207, -1.734, 11.087], [-6.359, -2.89, 11.23], [-8.293, -7.428, 11.262], [-10.515, -8.565, 11.316], [-4.064, -7.014, 11.45], [-8.34, -1.515, 11.555], [-5.941, -8.573, 11.978], [-1.411, -3.516, 12.001], [-5.106, -0.542, 12.949], [-9.109, -6.019, 13.059], [-6.748, -4.321, 13.672], [-6.951, -10.978, 13.748], [-11.342, -9.43, 13.753], [-3.384, -6.129, 13.844], [-3.213, -2.636, 13.896], [-7.589, -0.953, 13.936], [-7.446, -7.792, 14.165], [-9.947, -4.422, 14.474], [-5.528, -9.092, 14.411], [-5.659, -2.388, 14.712], [-10.005, -11.229, 14.764], [-9.844, -7.649, 14.747], [-5.64, -6.229, 14.757], [-1.476, -1.008, 14.81], [-8.152, -5.911, 15.451], [-8.168, -2.768, 15.469], [-4.071, -4.4, 15.487], [-8.254, -9.549, 15.527], [-4.064, -11.034, 15.531], [-3.974, -0.828, 15.569], [-3.919, -7.723, 15.61], [-2.309, -2.726, 16.343], [-6.436, -4.325, 16.34], [-2.293, -5.977, 16.351], [-6.439, -11.018, 16.361], [-10.637, -9.428, 16.372], [-6.486, -7.78, 16.402], [-6.541, -0.978, 16.443], [-8.963, -7.7, 17.138], [-0.626, -0.994, 17.157], [-4.796, -2.641, 17.171], [-8.989, -4.343, 17.18], [-4.802, -6.052, 17.189], [-4.803, -9.389, 17.215], [-9.008, -11.108, 17.252], [-7.279, -6.022, 17.936], [-3.085, -0.973, 17.961], [-3.073, -7.711, 17.973], [-3.133, -4.347, 17.966], [-7.291, -2.688, 17.975], [-11.485, -11.083, 17.987], [-7.313, -9.416, 17.99], [-5.646, -0.993, 18.838], [-5.624, -11.102, 18.813], [-9.799, -9.384, 18.821], [-5.619, -4.341, 18.804], [-1.457, -2.662, 18.811], [-5.639, -7.717, 18.833], [-9.8, -6.037, 18.805], [-3.956, -2.656, 19.587], [-8.134, -0.978, 19.591], [-8.128, -11.104, 19.61], [-3.952, -6.037, 19.592], [-8.135, -4.355, 19.586], [-3.955, -9.398, 19.598], [-8.129, -7.711, 19.579], [-6.487, -2.672, 20.432], [-2.302, -0.972, 20.433], [-10.654, -11.086, 20.427], [-6.478, -6.028, 20.422], [-2.302, -4.35, 20.418], [-6.479, -9.413, 20.428], [-10.655, -7.72, 20.433], [-4.792, -4.348, 21.232], [-8.969, -2.659, 21.232], [-4.793, -0.976, 21.24], [-4.791, -7.718, 21.241], [-8.968, -6.043, 21.224], [-4.791, -11.095, 21.243], [-8.966, -9.401, 21.244], [-3.103, -2.668, 22.043], [-7.281, -0.967, 22.043], [-7.281, -11.086, 22.059], [-3.104, -6.034, 22.043], [-7.285, -4.354, 22.045], [-11.459, -9.409, 22.062], [-7.277, -7.725, 22.04], [-5.633, -2.663, 22.874], [-1.449, -0.973, 22.89], [-9.804, -11.096, 22.883], [-5.626, -6.041, 22.882], [-9.803, -4.362, 22.872], [-5.624, -9.399, 22.887], [-9.804, -7.714, 22.891], [-3.954, -4.363, 23.653], [-8.128, -2.655, 23.647], [-3.948, -0.979, 23.642], [-3.954, -7.704, 23.66], [-8.121, -6.051, 23.638], [-12.31, -11.108, 23.684], [-8.144, -9.39, 23.679]]}, "structure_relaxed_in_r2scan": {"lattice_angstrom": [[-8.351, 0.0, 0.0], [-4.176, -11.811, 0.0], [-5.273, -5.694, 40.444]], "species": ["Ni", "Ni", "Ni", "Ni", "Ni", "Ni", "Ni", "W", "W", "W", "W", "W", "W", "W", "Ni", "Ni", "Ni", "Ni", "Ni", "Ni", "Ni", "Ni", "Ni", "Ni", "Ni", "Ni", "Ni", "Ni", "Ni", "Ni", "Ni", "Ni", "Ni", "Ni", "Ga", "Ga", "Sb", "Ga", "Sb", "Sb", "Sb", "Ga", "Ga", "Ni", "Ga", "As", "As", "As", "Ga", "Ga", "Ga", "As", "Ga", "Sb", "Ga", "Ga", "Ga", "Sb", "Sb", "Sb", "As", "Ga", "As", "Ga", "As", "Ga", "As", "Ga", "Ga", "Sb", "Ga", "Sb", "Ga", "Sb", "Ga", "Sb", "As", "Ga", "As", "Ga", "As", "Ga", "As", "Ga", "Ga", "Sb", "Ga", "Sb", "Ga", "Sb", "Ga", "Sb", "As", "Ga", "As", "Ga", "As", "Ga", "As", "Ga", "Ga", "Sb", "Ga", "Sb", "Ga", "Sb", "Ga", "Sb", "As", "As", "As", "As", "Ga", "Ga", "Ga", "Ga", "Ga", "Ga", "Sb", "Ga", "Ga", "Sb", "Sb", "Sb", "As", "Ga", "As", "Ga", "As", "As", "Ga", "Ga", "Ga", "Ga", "Sb", "Sb", "Sb", "Ga", "Sb", "Ga", "Ga", "Ni", "Ni", "Ni", "Ni", "Ni", "Ni", "Ni", "Ni", "Ni", "Ni", "Ni", "Ni", "Ni", "Ni", "Ni", "Ni", "Ni", "Ni", "Ni", "Ni", "Ni", "W", "W", "W", "W", "W", "W", "W", "Ni", "Ni", "Ni", "Ni", "Ni", "Ni", "Ni", "Ni", "Ni", "Ni", "Ni", "Ni", "Ni", "Ni", "Ni", "Ni", "Ni", "Ni", "Ni", "Ni", "Ni", "Ni", "Ni", "Ni", "Ni", "Ni", "Ni", "Ni", "W", "W", "W", "W", "W", "W", "W", "Ni", "Ni", "Ni", "Ni", "Ni", "Ni", "Ni", "Ni", "Ni", "Ni", "Ni", "Ni", "Ni", "Ni", "Ni", "Ni", "Ni", "Ni", "Ni", "Ni", "Ni"], "cartesian_positions_angstrom": [[-5.339, -10.471, -15.967], [-9.511, -8.8, -15.959], [-9.505, -5.378, -15.96], [-5.332, -3.702, -15.955], [-1.189, -2.021, -15.958], [-5.363, -0.348, -15.938], [-5.368, -7.105, -15.938], [-7.83, -10.488, -15.236], [-3.654, -8.795, -15.192], [-7.827, -3.684, -15.197], [-3.672, -5.424, -15.2], [-3.666, -1.983, -15.127], [-7.863, -0.34, -15.132], [-7.853, -7.118, -15.135], [-10.296, -7.074, -14.473], [-6.16, -8.853, -14.365], [-10.358, -10.458, -14.343], [-2.042, -3.727, -14.344], [-6.172, -2.067, -14.36], [-6.176, -5.36, -14.343], [-1.99, -0.267, -14.338], [-8.729, -2.067, -13.56], [-4.501, -7.168, -13.55], [-8.596, -5.305, -13.557], [-4.419, -3.728, -13.527], [-4.49, -0.211, -13.487], [-4.353, -10.414, -13.393], [-8.48, -9.105, -13.32], [-10.994, -8.632, -12.822], [-6.976, -7.151, -12.792], [-2.764, -5.536, -12.778], [-2.802, -1.911, -12.727], [-6.981, -0.507, -12.747], [-7.055, -3.522, -12.476], [-9.288, -7.118, -12.164], [-5.226, -2.041, -12.01], [-6.236, -9.467, -11.906], [-0.804, -0.467, -11.808], [-5.468, -5.343, -11.844], [-9.776, -3.782, -11.711], [-10.056, -10.479, -11.568], [-3.358, -0.024, -11.313], [-3.529, -7.162, -11.271], [-7.917, -5.448, -11.08], [-7.142, -3.365, -9.951], [-4.228, -1.472, -9.453], [-8.444, -1.283, -9.427], [-8.216, -7.078, -9.37], [-6.25, -8.606, -9.357], [-2.109, -2.654, -9.287], [-10.114, -8.772, -9.272], [-4.003, -7.604, -8.992], [-4.152, -0.196, -7.308], [-6.252, -4.274, -7.484], [-8.355, -0.062, -7.282], [-4.179, -5.89, -7.228], [-8.276, -5.922, -7.195], [-6.305, -10.339, -7.36], [-2.048, -4.4, -7.329], [-10.357, -10.404, -7.256], [-8.351, -7.381, -5.22], [-10.439, -8.755, -5.22], [-4.176, -7.381, -5.22], [-6.264, -8.755, -5.22], [-4.176, -1.476, -5.22], [-6.264, -2.85, -5.22], [-8.351, -1.476, -5.22], [-2.088, -2.85, -5.22], [-8.351, -6.008, -3.132], [-10.439, -10.334, -3.132], [-4.176, -6.008, -3.132], [-6.264, -10.334, -3.132], [-4.176, -0.103, -3.132], [-6.264, -4.429, -3.132], [-8.351, -0.103, -3.132], [-2.088, -4.429, -3.132], [-8.351, -7.381, -1.044], [-10.439, -8.755, -1.044], [-4.176, -7.381, -1.044], [-6.264, -8.755, -1.044], [-4.176, -1.476, -1.044], [-6.264, -2.85, -1.044], [-8.351, -1.476, -1.044], [-2.088, -2.85, -1.044], [-8.351, -6.008, 1.044], [-10.439, -10.334, 1.044], [-4.176, -6.008, 1.044], [-6.264, -10.334, 1.044], [-4.176, -0.103, 1.044], [-6.264, -4.429, 1.044], [-8.351, -0.103, 1.044], [-2.088, -4.429, 1.044], [-8.351, -7.381, 3.132], [-10.439, -8.755, 3.132], [-4.176, -7.381, 3.132], [-6.264, -8.755, 3.132], [-4.176, -1.476, 3.132], [-6.264, -2.85, 3.132], [-8.351, -1.476, 3.132], [-2.088, -2.85, 3.132], [-8.351, -6.008, 5.22], [-10.439, -10.334, 5.22], [-4.176, -6.008, 5.22], [-6.264, -10.334, 5.22], [-4.176, -0.103, 5.22], [-6.264, -4.429, 5.22], [-8.351, -0.103, 5.22], [-2.088, -4.429, 5.22], [-8.368, -7.486, 7.211], [-4.163, -1.445, 7.272], [-4.182, -7.393, 7.28], [-8.37, -1.444, 7.307], [-6.274, -2.803, 7.296], [-10.486, -8.794, 7.322], [-2.074, -2.832, 7.339], [-6.247, -8.827, 7.41], [-8.424, -6.073, 9.185], [-4.128, -5.917, 9.264], [-6.324, -4.538, 9.254], [-4.198, -0.029, 9.316], [-8.468, -0.131, 9.433], [-10.532, -10.369, 9.437], [-2.038, -4.367, 9.504], [-6.28, -10.228, 9.69], [-4.205, -1.732, 11.076], [-6.355, -2.886, 11.225], [-8.329, -7.437, 11.262], [-10.549, -8.568, 11.338], [-4.079, -6.994, 11.447], [-8.341, -1.53, 11.541], [-5.941, -8.591, 11.98], [-1.402, -3.529, 12.019], [-5.067, -0.453, 12.909], [-9.072, -5.992, 13.068], [-6.715, -4.318, 13.718], [-6.911, -11.009, 13.767], [-11.348, -9.447, 13.775], [-3.376, -6.129, 13.879], [-3.213, -2.624, 13.936], [-7.61, -0.957, 13.948], [-7.448, -7.792, 14.209], [-9.937, -4.397, 14.473], [-5.534, -9.103, 14.408], [-5.65, -2.348, 14.696], [-10.015, -11.258, 14.758], [-9.837, -7.657, 14.725], [-5.627, -6.242, 14.781], [-1.478, -1.027, 14.837], [-8.147, -5.891, 15.456], [-8.15, -2.777, 15.492], [-4.089, -4.393, 15.496], [-8.259, -9.568, 15.524], [-4.058, -11.04, 15.558], [-3.975, -0.822, 15.612], [-3.909, -7.745, 15.614], [-2.298, -2.727, 16.369], [-6.425, -4.323, 16.354], [-2.288, -5.98, 16.349], [-6.434, -11.018, 16.374], [-10.618, -9.436, 16.364], [-6.474, -7.784, 16.42], [-6.54, -0.978, 16.464], [-8.956, -7.71, 17.132], [-0.624, -0.998, 17.174], [-4.807, -2.641, 17.179], [-8.99, -4.344, 17.19], [-4.8, -6.06, 17.188], [-4.804, -9.395, 17.225], [-9.016, -11.104, 17.268], [-7.296, -6.033, 17.938], [-3.102, -0.975, 17.968], [-3.081, -7.711, 17.978], [-3.144, -4.352, 17.965], [-7.303, -2.685, 17.993], [-11.493, -11.084, 17.997], [-7.319, -9.411, 17.998], [-5.638, -0.992, 18.839], [-5.629, -11.106, 18.809], [-9.807, -9.38, 18.814], [-5.622, -4.348, 18.795], [-1.457, -2.663, 18.81], [-5.631, -7.715, 18.83], [-9.798, -6.042, 18.794], [-3.952, -2.662, 19.591], [-8.128, -0.978, 19.608], [-8.123, -11.102, 19.62], [-3.946, -6.034, 19.596], [-8.131, -4.359, 19.597], [-3.954, -9.402, 19.609], [-8.131, -7.712, 19.585], [-6.469, -2.675, 20.423], [-2.283, -0.976, 20.43], [-10.638, -11.087, 20.419], [-6.46, -6.031, 20.413], [-2.285, -4.352, 20.41], [-6.461, -9.41, 20.42], [-10.641, -7.717, 20.424], [-4.786, -4.351, 21.229], [-8.962, -2.664, 21.231], [-4.787, -0.98, 21.235], [-4.783, -7.715, 21.237], [-8.963, -6.043, 21.223], [-4.788, -11.098, 21.239], [-8.96, -9.401, 21.238], [-3.108, -2.672, 22.043], [-7.286, -0.971, 22.043], [-7.287, -11.09, 22.056], [-3.11, -6.033, 22.045], [-7.288, -4.356, 22.052], [-11.465, -9.411, 22.059], [-7.28, -7.725, 22.039], [-5.626, -2.664, 22.86], [-1.444, -0.976, 22.873], [-9.798, -11.098, 22.862], [-5.619, -6.037, 22.869], [-9.795, -4.36, 22.86], [-5.612, -9.402, 22.865], [-9.797, -7.719, 22.872], [-3.941, -4.365, 23.658], [-8.111, -2.651, 23.648], [-3.944, -0.981, 23.634], [-3.941, -7.702, 23.654], [-8.111, -6.055, 23.635], [-12.296, -11.117, 23.681], [-8.127, -9.391, 23.672]]}}, {"contact_face": "(100)", "contact_strains_percent": [3.9, -5.0], "area_angstrom2": 98.6, "formula": "As23Ga52Ni100Sb24W20", "electron_barrier_eV": 0.19, "hole_barrier_eV": 0.23, "interface_energy_J_per_m2": 0.64, "rough_electron_barriers_at_the_semiconductors_upper_and_lower_faces_from_the_field_in_its_middle_eV": [0.24, 0.13], "k_mesh": [4, 2, 1], "largest_force_eV_per_angstrom": 0.08, "relaxation_settled": true, "thickest_mixed_layer_angstrom": 0.1, "contact_atoms": 120, "contact_atoms_over_3.6_angstrom_from_the_semiconductors": 69, "structure_from_the_learned_potential": {"lattice_angstrom": [[0.0, 5.905, 0.0], [-16.703, 0.0, 0.0], [-8.143, -1.573, 38.086]], "species": ["Ni", "Ni", "Ni", "Ni", "Ni", "W", "W", "W", "W", "W", "Ni", "Ni", "Ni", "Ni", "Ni", "Ni", "Ni", "Ni", "Ni", "Ni", "Ni", "Ni", "Ni", "Ni", "Ni", "Ni", "Ni", "Ni", "As", "Ni", "Ni", "Ga", "Ga", "Ga", "Ga", "Ga", "Ga", "Ga", "Ga", "Ga", "Sb", "Sb", "Sb", "Sb", "As", "As", "As", "As", "Ga", "Ga", "Ga", "Ga", "Ga", "Ga", "Ga", "Ga", "Sb", "Sb", "Sb", "Sb", "As", "Ga", "As", "Ga", "As", "Ga", "As", "Ga", "Ga", "Sb", "Ga", "Sb", "Ga", "Sb", "Ga", "Sb", "As", "Ga", "As", "Ga", "As", "Ga", "As", "Ga", "Ga", "Sb", "Ga", "Sb", "Ga", "Sb", "Ga", "Sb", "As", "Ga", "As", "Ga", "As", "Ga", "As", "Ga", "Ga", "Sb", "Ga", "Sb", "Ga", "Sb", "Ga", "Sb", "As", "As", "As", "As", "Ga", "Ga", "Ga", "Ga", "Ga", "Sb", "Sb", "Ga", "Sb", "Sb", "Ga", "Ga", "Ga", "Ga", "Ga", "As", "As", "Ni", "Ni", "Ni", "Ni", "Ni", "Ni", "Ni", "Ni", "Ni", "Ni", "Ni", "Ni", "Ni", "Ni", "Ni", "Ni", "Ni", "Ni", "Ni", "Ni", "W", "W", "W", "W", "W", "Ni", "Ni", "Ni", "Ni", "Ni", "Ni", "Ni", "Ni", "Ni", "Ni", "Ni", "Ni", "Ni", "Ni", "Ni", "Ni", "Ni", "Ni", "Ni", "Ni", "W", "W", "W", "W", "W", "Ni", "Ni", "Ni", "Ni", "Ni", "Ni", "Ni", "Ni", "Ni", "Ni", "Ni", "Ni", "Ni", "Ni", "Ni", "Ni", "Ni", "Ni", "Ni", "Ni", "W", "W", "W", "W", "W", "Ni", "Ni", "Ni", "Ni", "Ni", "Ni", "Ni", "Ni", "Ni", "Ni", "Ni", "Ni", "Ni", "Ni", "Ni"], "cartesian_positions_angstrom": [[-11.433, 4.118, -16.423], [-8.047, 4.128, -16.45], [-4.671, 4.122, -16.434], [-1.283, 4.104, -16.386], [-14.71, 4.108, -16.346], [-9.749, 5.905, -15.86], [-2.969, 5.909, -15.843], [-6.352, 5.896, -15.837], [-13.064, 5.91, -15.733], [-16.344, 5.9, -15.719], [-8.078, 1.742, -15.355], [-4.65, 1.729, -15.298], [-1.278, 1.746, -15.218], [-11.413, 1.745, -15.219], [-14.712, 1.742, -15.111], [-9.741, 3.583, -14.832], [-3.006, 3.562, -14.811], [-6.358, 3.599, -14.794], [-13.04, 3.616, -14.695], [-16.357, 3.62, -14.64], [-8.148, 5.279, -14.054], [-4.556, 5.299, -14.04], [-11.312, 5.356, -13.998], [-1.39, 5.346, -13.995], [-14.676, 5.375, -13.81], [-6.44, 1.266, -13.641], [-9.637, 1.235, -13.467], [-3.01, 1.22, -13.453], [-8.112, 2.966, -13.333], [-12.917, 1.226, -13.25], [-16.463, 1.216, -13.228], [-1.443, 3.09, -13.168], [-11.32, 3.098, -13.165], [-4.636, 2.92, -13.182], [-14.665, 3.073, -13.088], [-6.312, 4.89, -12.575], [-16.536, 4.951, -12.057], [-12.753, 5.028, -11.98], [-8.381, 6.018, -11.617], [-4.017, 5.728, -11.602], [-14.668, 1.152, -11.329], [-1.632, 1.206, -11.315], [-10.937, 1.234, -11.303], [-6.027, 1.563, -11.117], [-16.642, 4.363, -9.519], [-12.611, 4.369, -9.492], [-8.439, 4.552, -9.461], [-4.049, 4.467, -9.397], [-10.486, 3.097, -9.389], [-2.016, 3.033, -9.359], [-14.628, 2.972, -9.311], [-6.275, 3.338, -9.247], [-16.692, 5.747, -7.356], [-12.526, 5.769, -7.35], [-8.378, 5.825, -7.31], [-4.147, 5.833, -7.305], [-10.461, 1.49, -7.313], [-6.267, 1.506, -7.324], [-2.046, 1.459, -7.285], [-14.616, 1.412, -7.253], [-12.527, 4.429, -5.22], [-14.615, 3.055, -5.22], [-8.351, 4.429, -5.22], [-10.439, 3.055, -5.22], [-4.176, 4.429, -5.22], [-6.264, 3.055, -5.22], [-16.703, 4.429, -5.22], [-2.088, 3.055, -5.22], [-12.527, 5.803, -3.132], [-14.615, 1.476, -3.132], [-8.351, 5.803, -3.132], [-10.439, 1.476, -3.132], [-4.176, 5.803, -3.132], [-6.264, 1.476, -3.132], [-16.703, 5.803, -3.132], [-2.088, 1.476, -3.132], [-12.527, 4.429, -1.044], [-14.615, 3.055, -1.044], [-8.351, 4.429, -1.044], [-10.439, 3.055, -1.044], [-4.176, 4.429, -1.044], [-6.264, 3.055, -1.044], [-16.703, 4.429, -1.044], [-2.088, 3.055, -1.044], [-12.527, 5.803, 1.044], [-14.615, 1.476, 1.044], [-8.351, 5.803, 1.044], [-10.439, 1.476, 1.044], [-4.176, 5.803, 1.044], [-6.264, 1.476, 1.044], [-16.703, 5.803, 1.044], [-2.088, 1.476, 1.044], [-12.527, 4.429, 3.132], [-14.615, 3.055, 3.132], [-8.351, 4.429, 3.132], [-10.439, 3.055, 3.132], [-4.176, 4.429, 3.132], [-6.264, 3.055, 3.132], [-16.703, 4.429, 3.132], [-2.088, 3.055, 3.132], [-12.527, 5.803, 5.22], [-14.615, 1.476, 5.22], [-8.351, 5.803, 5.22], [-10.439, 1.476, 5.22], [-4.176, 5.803, 5.22], [-6.264, 1.476, 5.22], [-16.703, 5.803, 5.22], [-2.088, 1.476, 5.22], [-4.201, 4.307, 7.112], [-12.498, 4.308, 7.178], [-0.045, 4.354, 7.256], [-8.254, 4.523, 7.271], [-10.292, 3.137, 7.264], [-14.65, 3.04, 7.342], [-6.296, 2.987, 7.436], [-2.135, 2.931, 7.52], [-12.246, 5.779, 9.043], [-4.346, 6.137, 9.089], [-0.69, 0.377, 9.16], [-7.975, 6.082, 9.242], [-10.309, 1.586, 9.424], [-14.492, 1.45, 9.581], [-6.225, 2.226, 9.817], [-2.618, 2.432, 9.993], [-4.446, 4.231, 10.918], [-0.914, 4.237, 10.982], [-14.545, 4.129, 10.995], [-11.308, 4.302, 11.046], [-7.9, 4.218, 11.008], [-6.224, 6.011, 11.012], [-2.65, 6.04, 11.064], [-15.974, 6.019, 11.228], [-13.029, 5.985, 11.288], [-9.541, 5.979, 11.3], [-4.476, 1.906, 11.666], [-11.228, 1.949, 11.809], [-0.991, 1.896, 11.802], [-7.875, 1.909, 11.756], [-14.491, 1.965, 11.999], [-2.728, 3.642, 12.414], [-6.165, 3.653, 12.417], [-9.547, 3.683, 12.525], [-12.847, 3.684, 12.632], [-16.139, 3.674, 12.672], [-4.461, 5.523, 12.929], [-1.099, 5.523, 13.02], [-11.225, 5.536, 13.066], [-7.802, 5.519, 12.999], [-14.512, 5.489, 13.18], [-2.785, 1.346, 13.501], [-6.135, 1.354, 13.502], [-9.513, 1.357, 13.592], [-12.834, 1.36, 13.696], [-16.164, 1.343, 13.696], [-4.458, 3.143, 14.079], [-7.82, 3.137, 14.146], [-1.164, 3.131, 14.211], [-11.152, 3.136, 14.246], [-14.49, 3.138, 14.306], [-2.816, 4.92, 14.696], [-6.125, 4.915, 14.681], [-9.484, 4.928, 14.749], [-12.815, 4.917, 14.847], [-16.203, 4.913, 14.835], [-1.19, 0.761, 15.36], [-4.474, 0.761, 15.263], [-7.793, 0.758, 15.284], [-11.131, 0.757, 15.389], [-14.502, 0.758, 15.448], [-2.85, 2.526, 15.859], [-6.128, 2.528, 15.815], [-9.451, 2.528, 15.892], [-12.805, 2.53, 15.972], [-16.206, 2.53, 15.953], [-4.49, 4.313, 16.438], [-7.788, 4.315, 16.453], [-11.115, 4.309, 16.537], [-14.505, 4.31, 16.561], [-1.193, 4.308, 16.512], [-2.862, 6.096, 17.067], [-6.136, 6.101, 17.033], [-9.432, 6.096, 17.081], [-12.796, 6.087, 17.129], [-16.216, 6.09, 17.112], [-4.51, 1.969, 17.597], [-7.776, 1.967, 17.602], [-11.103, 1.962, 17.653], [-14.506, 1.962, 17.663], [-1.199, 1.963, 17.637], [-2.871, 3.711, 18.239], [-6.145, 3.712, 18.212], [-9.422, 3.71, 18.248], [-12.798, 3.712, 18.272], [-16.21, 3.712, 18.259], [-4.522, 5.483, 18.78], [-7.769, 5.484, 18.785], [-11.096, 5.488, 18.812], [-14.505, 5.497, 18.801], [-1.201, 5.488, 18.797], [-6.146, 1.368, 19.38], [-9.423, 1.365, 19.386], [-12.798, 1.366, 19.38], [-16.203, 1.365, 19.372], [-2.874, 1.366, 19.371], [-4.532, 3.158, 19.992], [-7.771, 3.155, 20.003], [-11.098, 3.144, 19.978], [-14.502, 3.143, 19.961], [-1.194, 3.146, 19.962], [-6.149, 4.916, 20.572], [-9.411, 4.917, 20.542], [-12.809, 4.914, 20.506], [-16.193, 4.918, 20.498], [-2.885, 4.916, 20.526], [-4.524, 0.758, 21.154], [-7.766, 0.758, 21.158], [-11.104, 0.759, 21.103], [-14.492, 0.754, 21.084], [-1.207, 0.763, 21.081]]}, "structure_relaxed_in_r2scan": {"lattice_angstrom": [[0.0, 5.905, 0.0], [-16.703, 0.0, 0.0], [-8.137, -1.538, 38.048]], "species": ["Ni", "Ni", "Ni", "Ni", "Ni", "W", "W", "W", "W", "W", "Ni", "Ni", "Ni", "Ni", "Ni", "Ni", "Ni", "Ni", "Ni", "Ni", "Ni", "Ni", "Ni", "Ni", "Ni", "Ni", "Ni", "Ni", "As", "Ni", "Ni", "Ga", "Ga", "Ga", "Ga", "Ga", "Ga", "Ga", "Ga", "Ga", "Sb", "Sb", "Sb", "Sb", "As", "As", "As", "As", "Ga", "Ga", "Ga", "Ga", "Ga", "Ga", "Ga", "Ga", "Sb", "Sb", "Sb", "Sb", "As", "Ga", "As", "Ga", "As", "Ga", "As", "Ga", "Ga", "Sb", "Ga", "Sb", "Ga", "Sb", "Ga", "Sb", "As", "Ga", "As", "Ga", "As", "Ga", "As", "Ga", "Ga", "Sb", "Ga", "Sb", "Ga", "Sb", "Ga", "Sb", "As", "Ga", "As", "Ga", "As", "Ga", "As", "Ga", "Ga", "Sb", "Ga", "Sb", "Ga", "Sb", "Ga", "Sb", "As", "As", "As", "As", "Ga", "Ga", "Ga", "Ga", "Ga", "Sb", "Sb", "Ga", "Sb", "Sb", "Ga", "Ga", "Ga", "Ga", "Ga", "As", "As", "Ni", "Ni", "Ni", "Ni", "Ni", "Ni", "Ni", "Ni", "Ni", "Ni", "Ni", "Ni", "Ni", "Ni", "Ni", "Ni", "Ni", "Ni", "Ni", "Ni", "W", "W", "W", "W", "W", "Ni", "Ni", "Ni", "Ni", "Ni", "Ni", "Ni", "Ni", "Ni", "Ni", "Ni", "Ni", "Ni", "Ni", "Ni", "Ni", "Ni", "Ni", "Ni", "Ni", "W", "W", "W", "W", "W", "Ni", "Ni", "Ni", "Ni", "Ni", "Ni", "Ni", "Ni", "Ni", "Ni", "Ni", "Ni", "Ni", "Ni", "Ni", "Ni", "Ni", "Ni", "Ni", "Ni", "W", "W", "W", "W", "W", "Ni", "Ni", "Ni", "Ni", "Ni", "Ni", "Ni", "Ni", "Ni", "Ni", "Ni", "Ni", "Ni", "Ni", "Ni"], "cartesian_positions_angstrom": [[-11.438, 4.096, -16.386], [-8.045, 4.106, -16.423], [-4.67, 4.104, -16.419], [-1.284, 4.079, -16.339], [-14.718, 4.087, -16.311], [-9.746, 5.887, -15.837], [-2.983, 5.883, -15.815], [-6.35, 5.865, -15.825], [-13.071, 5.886, -15.724], [-16.345, 5.884, -15.7], [-8.065, 1.712, -15.341], [-4.662, 1.704, -15.295], [-1.29, 1.713, -15.186], [-11.421, 1.717, -15.201], [-14.705, 1.714, -15.071], [-9.74, 3.565, -14.819], [-3.017, 3.549, -14.789], [-6.352, 3.562, -14.807], [-13.044, 3.599, -14.672], [-16.355, 3.607, -14.607], [-8.131, 5.258, -14.047], [-4.578, 5.272, -14.018], [-11.332, 5.333, -14.008], [-1.393, 5.328, -13.988], [-14.665, 5.385, -13.762], [-6.426, 1.208, -13.605], [-9.656, 1.189, -13.455], [-3.02, 1.181, -13.421], [-8.11, 2.923, -13.335], [-12.894, 1.216, -13.191], [-16.48, 1.202, -13.185], [-1.479, 3.058, -13.137], [-11.289, 3.073, -13.136], [-4.651, 2.876, -13.176], [-14.652, 3.058, -13.046], [-6.328, 4.792, -12.575], [-16.514, 4.884, -12.14], [-12.793, 4.974, -12.04], [-8.361, 6.088, -11.622], [-4.049, 5.777, -11.597], [-14.687, 1.139, -11.305], [-1.623, 1.175, -11.276], [-10.949, 1.21, -11.261], [-6.047, 1.584, -11.07], [-16.639, 4.399, -9.539], [-12.604, 4.405, -9.506], [-8.425, 4.598, -9.468], [-4.04, 4.502, -9.4], [-10.481, 3.125, -9.427], [-2.005, 3.056, -9.374], [-14.624, 3.005, -9.315], [-6.265, 3.383, -9.244], [-16.689, 5.752, -7.358], [-12.524, 5.783, -7.35], [-8.384, 5.845, -7.306], [-4.138, 5.847, -7.3], [-10.463, 1.516, -7.332], [-6.264, 1.523, -7.331], [-2.038, 1.475, -7.295], [-14.617, 1.424, -7.264], [-12.527, 4.429, -5.22], [-14.615, 3.055, -5.22], [-8.351, 4.429, -5.22], [-10.439, 3.055, -5.22], [-4.176, 4.429, -5.22], [-6.264, 3.055, -5.22], [-16.703, 4.429, -5.22], [-2.088, 3.055, -5.22], [-12.527, 5.803, -3.132], [-14.615, 1.476, -3.132], [-8.351, 5.803, -3.132], [-10.439, 1.476, -3.132], [-4.176, 5.803, -3.132], [-6.264, 1.476, -3.132], [-16.703, 5.803, -3.132], [-2.088, 1.476, -3.132], [-12.527, 4.429, -1.044], [-14.615, 3.055, -1.044], [-8.351, 4.429, -1.044], [-10.439, 3.055, -1.044], [-4.176, 4.429, -1.044], [-6.264, 3.055, -1.044], [-16.703, 4.429, -1.044], [-2.088, 3.055, -1.044], [-12.527, 5.803, 1.044], [-14.615, 1.476, 1.044], [-8.351, 5.803, 1.044], [-10.439, 1.476, 1.044], [-4.176, 5.803, 1.044], [-6.264, 1.476, 1.044], [-16.703, 5.803, 1.044], [-2.088, 1.476, 1.044], [-12.527, 4.429, 3.132], [-14.615, 3.055, 3.132], [-8.351, 4.429, 3.132], [-10.439, 3.055, 3.132], [-4.176, 4.429, 3.132], [-6.264, 3.055, 3.132], [-16.703, 4.429, 3.132], [-2.088, 3.055, 3.132], [-12.527, 5.803, 5.22], [-14.615, 1.476, 5.22], [-8.351, 5.803, 5.22], [-10.439, 1.476, 5.22], [-4.176, 5.803, 5.22], [-6.264, 1.476, 5.22], [-16.703, 5.803, 5.22], [-2.088, 1.476, 5.22], [-4.2, 4.292, 7.103], [-12.498, 4.289, 7.164], [-0.072, 4.352, 7.242], [-8.232, 4.534, 7.283], [-10.274, 3.144, 7.274], [-14.663, 3.026, 7.362], [-6.286, 2.971, 7.462], [-2.145, 2.911, 7.544], [-12.256, 5.757, 9.031], [-4.347, 6.146, 9.056], [-0.698, 0.359, 9.146], [-7.951, 6.111, 9.246], [-10.312, 1.543, 9.393], [-14.494, 1.416, 9.594], [-6.208, 2.257, 9.861], [-2.636, 2.447, 10.03], [-4.447, 4.219, 10.889], [-0.917, 4.236, 10.977], [-14.556, 4.137, 11.037], [-11.296, 4.29, 11.032], [-7.894, 4.201, 10.994], [-6.201, 6.013, 10.997], [-2.651, 6.055, 11.038], [-15.995, 6.022, 11.24], [-13.008, 5.979, 11.294], [-9.533, 5.968, 11.292], [-4.46, 1.902, 11.685], [-11.205, 1.939, 11.806], [-1.018, 1.888, 11.828], [-7.861, 1.891, 11.766], [-14.491, 1.966, 11.994], [-2.732, 3.654, 12.428], [-6.162, 3.643, 12.419], [-9.53, 3.678, 12.531], [-12.828, 3.681, 12.628], [-16.159, 3.663, 12.68], [-4.465, 5.502, 12.937], [-1.099, 5.524, 13.032], [-11.21, 5.522, 13.075], [-7.791, 5.513, 13.003], [-14.508, 5.484, 13.186], [-2.796, 1.336, 13.514], [-6.128, 1.344, 13.502], [-9.51, 1.343, 13.585], [-12.825, 1.353, 13.677], [-16.157, 1.344, 13.689], [-4.459, 3.14, 14.072], [-7.817, 3.127, 14.132], [-1.172, 3.125, 14.205], [-11.148, 3.13, 14.232], [-14.478, 3.126, 14.288], [-2.819, 4.902, 14.708], [-6.123, 4.896, 14.689], [-9.473, 4.914, 14.75], [-12.813, 4.908, 14.842], [-16.203, 4.896, 14.83], [-1.183, 0.767, 15.356], [-4.478, 0.763, 15.263], [-7.792, 0.76, 15.281], [-11.13, 0.76, 15.381], [-14.498, 0.758, 15.433], [-2.85, 2.534, 15.87], [-6.132, 2.536, 15.815], [-9.45, 2.539, 15.889], [-12.8, 2.542, 15.971], [-16.202, 2.545, 15.951], [-4.488, 4.312, 16.448], [-7.786, 4.313, 16.455], [-11.11, 4.312, 16.526], [-14.503, 4.309, 16.552], [-1.19, 4.308, 16.511], [-2.858, 6.084, 17.054], [-6.14, 6.09, 17.02], [-9.43, 6.088, 17.069], [-12.795, 6.078, 17.112], [-16.21, 6.078, 17.099], [-4.516, 1.953, 17.588], [-7.775, 1.956, 17.595], [-11.097, 1.948, 17.643], [-14.503, 1.946, 17.651], [-1.192, 1.949, 17.628], [-2.869, 3.721, 18.233], [-6.145, 3.725, 18.213], [-9.423, 3.726, 18.239], [-12.79, 3.727, 18.258], [-16.209, 3.728, 18.251], [-4.519, 5.491, 18.782], [-7.773, 5.489, 18.79], [-11.093, 5.498, 18.808], [-14.5, 5.503, 18.8], [-1.2, 5.497, 18.798], [-6.148, 1.374, 19.369], [-9.416, 1.367, 19.375], [-12.793, 1.369, 19.364], [-16.202, 1.365, 19.361], [-2.873, 1.371, 19.355], [-4.526, 3.153, 19.974], [-7.78, 3.154, 19.987], [-11.092, 3.133, 19.959], [-14.497, 3.133, 19.926], [-1.192, 3.138, 19.942], [-6.149, 4.921, 20.565], [-9.412, 4.918, 20.543], [-12.8, 4.913, 20.496], [-16.188, 4.913, 20.488], [-2.882, 4.919, 20.524], [-4.523, 0.777, 21.143], [-7.766, 0.775, 21.156], [-11.096, 0.777, 21.089], [-14.487, 0.77, 21.064], [-1.208, 0.782, 21.073]]}}, {"contact_face": "(001)", "contact_strains_percent": [3.9, -2.0], "area_angstrom2": 98.6, "formula": "As24Ga54Ni97Sb28W23", "electron_barrier_eV": 0.17, "hole_barrier_eV": 0.24, "interface_energy_J_per_m2": 0.85, "k_mesh": [4, 2, 1], "largest_force_eV_per_angstrom": 0.046, "relaxation_settled": true, "thickest_mixed_layer_angstrom": 2.0, "contact_atoms": 120, "contact_atoms_over_3.6_angstrom_from_the_semiconductors": 73, "structure_from_the_learned_potential": {"lattice_angstrom": [[-8.351, 0.0, 0.0], [-4.176, -11.811, 0.0], [2.469, -4.685, 41.218]], "species": ["Ni", "Ni", "Ni", "Ni", "Ni", "Ni", "Ni", "W", "Ni", "Ni", "W", "Ni", "W", "Ni", "Ni", "Ga", "W", "Ni", "W", "Ni", "Ni", "Ni", "Ni", "Ni", "Ni", "Ni", "Ni", "Ni", "Ni", "Sb", "Ga", "Ga", "Ga", "Ni", "Ga", "Sb", "Sb", "Sb", "Ga", "As", "As", "Ga", "As", "As", "Ga", "Ga", "Ga", "Ga", "Ga", "Ga", "Sb", "Sb", "Sb", "Sb", "As", "Ga", "As", "Ga", "As", "Ga", "As", "Ga", "Ga", "Sb", "Ga", "Sb", "Ga", "Sb", "Ga", "Sb", "As", "Ga", "As", "Ga", "As", "Ga", "As", "Ga", "Ga", "Sb", "Ga", "Sb", "Ga", "Sb", "Ga", "Sb", "As", "Ga", "As", "Ga", "As", "Ga", "As", "Ga", "Ga", "Sb", "Ga", "Sb", "Ga", "Sb", "Ga", "Sb", "As", "As", "As", "As", "Ga", "Ga", "Ga", "Ga", "Ga", "Sb", "Ga", "Ga", "Sb", "Ga", "Sb", "Sb", "Ga", "As", "Ga", "As", "Ga", "As", "As", "Ga", "Sb", "Ga", "Sb", "Sb", "Ga", "Ga", "Ni", "Ga", "Sb", "Ga", "Ni", "Ni", "Ni", "Ni", "Ni", "Ni", "Ni", "Ni", "Ni", "Ni", "Ni", "W", "Ni", "W", "W", "W", "Ni", "W", "Ni", "W", "Ni", "Ni", "Ni", "Ni", "Ni", "Ni", "Ni", "Ni", "Ni", "Ni", "W", "W", "W", "Ni", "Ni", "Ni", "Ni", "Ni", "Ni", "Ni", "Ni", "Ni", "Ni", "Ni", "Ni", "W", "W", "W", "Ni", "Ni", "Ni", "Ni", "Ni", "Ni", "Ni", "Ni", "Ni", "Ni", "Ni", "Ni", "W", "W", "W", "Ni", "Ni", "Ni", "Ni", "Ni", "Ni", "Ni", "Ni", "Ni", "Ni", "Ni", "Ni", "W", "W", "W", "Ni", "Ni", "Ni", "Ni", "Ni", "Ni", "Ni", "Ni", "Ni", "Ni", "Ni", "Ni"], "cartesian_positions_angstrom": [[-9.273, -4.431, -15.165], [-5.127, -8.339, -15.157], [-3.374, -5.141, -15.146], [-2.604, 0.272, -15.142], [-10.913, -7.555, -15.141], [-1.802, -2.058, -15.135], [-7.64, -9.113, -15.134], [-4.274, -2.84, -15.141], [-5.949, -5.953, -15.114], [-6.732, -3.617, -15.098], [-4.267, -10.7, -15.128], [-10.156, -9.94, -15.097], [-8.467, -6.766, -15.137], [-7.599, -1.248, -15.085], [-5.123, -0.494, -15.059], [-4.235, -6.716, -13.501], [-8.5, -2.876, -13.502], [-5.98, -9.892, -13.5], [-8.402, -10.693, -13.446], [-7.627, -5.227, -13.415], [-6.796, -7.589, -13.408], [-3.485, -9.095, -13.401], [-3.395, -1.323, -13.364], [-0.967, -0.498, -13.382], [-9.336, -8.316, -13.364], [-10.176, -5.883, -13.341], [-4.933, -4.416, -13.348], [-5.978, -2.073, -13.293], [-6.788, 0.286, -13.282], [-2.637, -3.619, -12.317], [-8.528, -6.723, -11.791], [-5.18, -8.452, -11.782], [-7.858, -1.067, -11.61], [-2.866, -7.367, -11.575], [-4.922, -0.776, -11.584], [-6.631, -3.898, -11.585], [-10.281, -9.859, -11.532], [-6.458, -11.25, -11.464], [-2.276, -2.865, -9.639], [-4.005, -7.183, -9.467], [-8.214, -7.345, -9.38], [-6.1, -8.689, -9.455], [-4.371, -1.516, -9.285], [-8.444, -1.544, -9.277], [-10.35, -8.572, -9.211], [-6.398, -2.897, -9.136], [-8.369, -5.997, -7.295], [-4.067, -5.994, -7.282], [-8.399, -0.077, -7.286], [-4.196, -0.059, -7.283], [-2.062, -4.357, -7.42], [-6.272, -10.289, -7.366], [-10.466, -10.333, -7.299], [-6.232, -4.549, -7.202], [-8.351, -7.381, -5.22], [-10.439, -8.755, -5.22], [-4.176, -7.381, -5.22], [-6.264, -8.755, -5.22], [-4.176, -1.476, -5.22], [-6.264, -2.85, -5.22], [-8.351, -1.476, -5.22], [-2.088, -2.85, -5.22], [-8.351, -6.008, -3.132], [-10.439, -10.334, -3.132], [-4.176, -6.008, -3.132], [-6.264, -10.334, -3.132], [-4.176, -0.103, -3.132], [-6.264, -4.429, -3.132], [-8.351, -0.103, -3.132], [-2.088, -4.429, -3.132], [-8.351, -7.381, -1.044], [-10.439, -8.755, -1.044], [-4.176, -7.381, -1.044], [-6.264, -8.755, -1.044], [-4.176, -1.476, -1.044], [-6.264, -2.85, -1.044], [-8.351, -1.476, -1.044], [-2.088, -2.85, -1.044], [-8.351, -6.008, 1.044], [-10.439, -10.334, 1.044], [-4.176, -6.008, 1.044], [-6.264, -10.334, 1.044], [-4.176, -0.103, 1.044], [-6.264, -4.429, 1.044], [-8.351, -0.103, 1.044], [-2.088, -4.429, 1.044], [-8.351, -7.381, 3.132], [-10.439, -8.755, 3.132], [-4.176, -7.381, 3.132], [-6.264, -8.755, 3.132], [-4.176, -1.476, 3.132], [-6.264, -2.85, 3.132], [-8.351, -1.476, 3.132], [-2.088, -2.85, 3.132], [-8.351, -6.008, 5.22], [-10.439, -10.334, 5.22], [-4.176, -6.008, 5.22], [-6.264, -10.334, 5.22], [-4.176, -0.103, 5.22], [-6.264, -4.429, 5.22], [-8.351, -0.103, 5.22], [-2.088, -4.429, 5.22], [-8.362, -7.424, 7.278], [-4.174, -7.4, 7.297], [-8.364, -1.456, 7.299], [-4.16, -1.463, 7.33], [-6.268, -2.807, 7.27], [-10.446, -8.774, 7.298], [-2.076, -2.842, 7.305], [-6.268, -8.805, 7.37], [-4.13, -5.916, 9.286], [-6.302, -4.501, 9.252], [-8.362, -6.076, 9.345], [-8.404, -0.095, 9.387], [-10.472, -10.387, 9.37], [-4.192, -0.099, 9.449], [-2.03, -4.401, 9.417], [-6.28, -10.3, 9.583], [-10.414, -8.626, 11.245], [-4.06, -7.207, 11.353], [-6.368, -3.012, 11.338], [-8.293, -7.436, 11.41], [-2.102, -2.743, 11.44], [-8.318, -1.447, 11.478], [-4.321, -1.613, 11.492], [-5.992, -8.792, 11.799], [-6.585, -4.753, 13.51], [-8.916, -6.432, 13.622], [-7.771, -10.728, 13.688], [-11.029, -9.455, 13.714], [-3.513, -6.553, 13.756], [-8.422, -0.467, 13.818], [-5.295, -9.938, 13.908], [-5.056, -1.747, 13.926], [-1.889, -3.486, 13.974], [-6.106, -7.666, 14.162], [-5.128, -5.869, 15.48], [-8.414, -4.404, 15.488], [-6.798, -1.214, 15.576], [-4.271, -8.293, 15.592], [-9.332, -9.874, 15.602], [-2.671, -5.185, 15.598], [-0.87, -1.935, 15.621], [-11.895, -10.717, 15.647], [-7.697, -6.754, 15.661], [-3.537, -2.734, 15.655], [-4.256, -0.405, 15.676], [-10.134, -7.52, 15.681], [-6.893, -9.174, 15.752], [-5.999, -11.492, 15.763], [-5.947, -3.494, 15.782], [-1.778, -3.586, 17.362], [-3.496, -6.724, 17.335], [-5.954, -7.505, 17.365], [-6.826, -5.168, 17.338], [-10.167, -11.45, 17.401], [-7.674, -2.788, 17.362], [-9.309, -5.91, 17.356], [-4.287, -4.373, 17.359], [-11.004, -9.107, 17.377], [-5.124, -9.877, 17.38], [-8.492, -8.319, 17.392], [-8.445, -0.447, 17.409], [-2.651, -1.253, 17.422], [-5.1, -1.94, 17.438], [-7.698, -10.684, 17.445], [-5.968, -11.452, 19.155], [-10.16, -7.51, 19.122], [-5.979, -3.585, 19.135], [-7.654, -6.731, 19.102], [-3.481, -2.819, 19.133], [-11.838, -10.667, 19.139], [-6.795, -9.089, 19.112], [-2.625, -5.162, 19.104], [-6.815, -1.234, 19.143], [-4.288, -8.292, 19.113], [-8.465, -4.361, 19.113], [-4.29, -0.424, 19.174], [-5.142, -5.928, 19.108], [-0.976, -2.008, 19.13], [-9.33, -9.865, 19.145], [-1.802, -3.588, 20.874], [-10.155, -11.456, 20.884], [-5.973, -7.51, 20.863], [-7.651, -10.656, 20.874], [-3.487, -6.726, 20.856], [-7.669, -2.802, 20.875], [-2.643, -1.236, 20.877], [-10.993, -9.094, 20.866], [-6.82, -5.166, 20.864], [-8.468, -0.438, 20.877], [-8.456, -8.295, 20.859], [-4.297, -4.374, 20.863], [-5.127, -9.859, 20.873], [-9.305, -5.929, 20.859], [-5.146, -2.008, 20.875], [-10.147, -7.515, 22.594], [-5.984, -3.584, 22.618], [-5.972, -11.454, 22.608], [-3.497, -2.806, 22.61], [-11.833, -10.666, 22.609], [-7.657, -6.733, 22.613], [-2.652, -5.173, 22.605], [-6.821, -1.23, 22.626], [-6.799, -9.094, 22.613], [-8.473, -4.372, 22.623], [-4.292, -0.434, 22.606], [-4.281, -8.294, 22.61], [-0.972, -2.002, 22.626], [-9.302, -9.861, 22.603], [-5.131, -5.931, 22.61], [-10.141, -11.439, 24.354], [-5.956, -7.512, 24.346], [-1.827, -3.595, 24.35], [-3.471, -6.736, 24.376], [-7.678, -2.801, 24.37], [-7.655, -10.668, 24.336], [-10.984, -9.096, 24.344], [-6.813, -5.174, 24.353], [-2.658, -1.238, 24.351], [-8.457, -8.298, 24.348], [-4.293, -4.376, 24.363], [-8.474, -0.422, 24.36], [-9.338, -5.939, 24.346], [-5.141, -1.999, 24.356], [-5.11, -9.868, 24.352]]}, "structure_relaxed_in_r2scan": {"lattice_angstrom": [[-8.351, 0.0, 0.0], [-4.176, -11.811, 0.0], [2.466, -4.675, 41.213]], "species": ["Ni", "Ni", "Ni", "Ni", "Ni", "Ni", "Ni", "W", "Ni", "Ni", "W", "Ni", "W", "Ni", "Ni", "Ga", "W", "Ni", "W", "Ni", "Ni", "Ni", "Ni", "Ni", "Ni", "Ni", "Ni", "Ni", "Ni", "Sb", "Ga", "Ga", "Ga", "Ni", "Ga", "Sb", "Sb", "Sb", "Ga", "As", "As", "Ga", "As", "As", "Ga", "Ga", "Ga", "Ga", "Ga", "Ga", "Sb", "Sb", "Sb", "Sb", "As", "Ga", "As", "Ga", "As", "Ga", "As", "Ga", "Ga", "Sb", "Ga", "Sb", "Ga", "Sb", "Ga", "Sb", "As", "Ga", "As", "Ga", "As", "Ga", "As", "Ga", "Ga", "Sb", "Ga", "Sb", "Ga", "Sb", "Ga", "Sb", "As", "Ga", "As", "Ga", "As", "Ga", "As", "Ga", "Ga", "Sb", "Ga", "Sb", "Ga", "Sb", "Ga", "Sb", "As", "As", "As", "As", "Ga", "Ga", "Ga", "Ga", "Ga", "Sb", "Ga", "Ga", "Sb", "Ga", "Sb", "Sb", "Ga", "As", "Ga", "As", "Ga", "As", "As", "Ga", "Sb", "Ga", "Sb", "Sb", "Ga", "Ga", "Ni", "Ga", "Sb", "Ga", "Ni", "Ni", "Ni", "Ni", "Ni", "Ni", "Ni", "Ni", "Ni", "Ni", "Ni", "W", "Ni", "W", "W", "W", "Ni", "W", "Ni", "W", "Ni", "Ni", "Ni", "Ni", "Ni", "Ni", "Ni", "Ni", "Ni", "Ni", "W", "W", "W", "Ni", "Ni", "Ni", "Ni", "Ni", "Ni", "Ni", "Ni", "Ni", "Ni", "Ni", "Ni", "W", "W", "W", "Ni", "Ni", "Ni", "Ni", "Ni", "Ni", "Ni", "Ni", "Ni", "Ni", "Ni", "Ni", "W", "W", "W", "Ni", "Ni", "Ni", "Ni", "Ni", "Ni", "Ni", "Ni", "Ni", "Ni", "Ni", "Ni", "W", "W", "W", "Ni", "Ni", "Ni", "Ni", "Ni", "Ni", "Ni", "Ni", "Ni", "Ni", "Ni", "Ni"], "cartesian_positions_angstrom": [[-9.27, -4.428, -15.15], [-5.133, -8.352, -15.164], [-3.361, -5.138, -15.146], [-2.611, 0.277, -15.147], [-10.913, -7.557, -15.159], [-1.8, -2.057, -15.134], [-7.647, -9.122, -15.114], [-4.268, -2.842, -15.132], [-5.938, -5.95, -15.136], [-6.75, -3.634, -15.109], [-4.252, -10.708, -15.136], [-10.137, -9.927, -15.102], [-8.464, -6.77, -15.14], [-7.587, -1.259, -15.104], [-5.113, -0.487, -15.064], [-4.253, -6.735, -13.538], [-8.495, -2.859, -13.508], [-5.974, -9.909, -13.516], [-8.41, -10.695, -13.441], [-7.623, -5.216, -13.412], [-6.778, -7.584, -13.41], [-3.468, -9.09, -13.409], [-3.396, -1.331, -13.372], [-0.943, -0.481, -13.405], [-9.336, -8.33, -13.369], [-10.204, -5.907, -13.341], [-4.966, -4.434, -13.35], [-5.976, -2.091, -13.311], [-6.778, 0.294, -13.296], [-2.628, -3.633, -12.372], [-8.523, -6.729, -11.811], [-5.196, -8.513, -11.791], [-7.881, -1.041, -11.608], [-2.927, -7.354, -11.582], [-4.941, -0.793, -11.604], [-6.672, -3.852, -11.585], [-10.278, -9.846, -11.542], [-6.468, -11.295, -11.5], [-2.289, -2.906, -9.683], [-4.003, -7.13, -9.447], [-8.241, -7.326, -9.376], [-6.093, -8.611, -9.444], [-4.371, -1.517, -9.291], [-8.44, -1.575, -9.266], [-10.377, -8.567, -9.192], [-6.383, -2.912, -9.118], [-8.371, -5.985, -7.285], [-4.034, -5.995, -7.253], [-8.411, -0.088, -7.287], [-4.188, -0.062, -7.286], [-2.053, -4.334, -7.416], [-6.273, -10.276, -7.387], [-10.472, -10.349, -7.295], [-6.212, -4.564, -7.19], [-8.351, -7.381, -5.22], [-10.439, -8.755, -5.22], [-4.176, -7.381, -5.22], [-6.264, -8.755, -5.22], [-4.176, -1.476, -5.22], [-6.264, -2.85, -5.22], [-8.351, -1.476, -5.22], [-2.088, -2.85, -5.22], [-8.351, -6.008, -3.132], [-10.439, -10.334, -3.132], [-4.176, -6.008, -3.132], [-6.264, -10.334, -3.132], [-4.176, -0.103, -3.132], [-6.264, -4.429, -3.132], [-8.351, -0.103, -3.132], [-2.088, -4.429, -3.132], [-8.351, -7.381, -1.044], [-10.439, -8.755, -1.044], [-4.176, -7.381, -1.044], [-6.264, -8.755, -1.044], [-4.176, -1.476, -1.044], [-6.264, -2.85, -1.044], [-8.351, -1.476, -1.044], [-2.088, -2.85, -1.044], [-8.351, -6.008, 1.044], [-10.439, -10.334, 1.044], [-4.176, -6.008, 1.044], [-6.264, -10.334, 1.044], [-4.176, -0.103, 1.044], [-6.264, -4.429, 1.044], [-8.351, -0.103, 1.044], [-2.088, -4.429, 1.044], [-8.351, -7.381, 3.132], [-10.439, -8.755, 3.132], [-4.176, -7.381, 3.132], [-6.264, -8.755, 3.132], [-4.176, -1.476, 3.132], [-6.264, -2.85, 3.132], [-8.351, -1.476, 3.132], [-2.088, -2.85, 3.132], [-8.351, -6.008, 5.22], [-10.439, -10.334, 5.22], [-4.176, -6.008, 5.22], [-6.264, -10.334, 5.22], [-4.176, -0.103, 5.22], [-6.264, -4.429, 5.22], [-8.351, -0.103, 5.22], [-2.088, -4.429, 5.22], [-8.368, -7.432, 7.265], [-4.178, -7.401, 7.293], [-8.362, -1.458, 7.291], [-4.16, -1.46, 7.331], [-6.267, -2.808, 7.278], [-10.451, -8.778, 7.302], [-2.075, -2.838, 7.309], [-6.272, -8.807, 7.377], [-4.122, -5.91, 9.276], [-6.314, -4.52, 9.245], [-8.38, -6.089, 9.33], [-8.402, -0.108, 9.382], [-10.473, -10.396, 9.368], [-4.199, -0.118, 9.464], [-2.026, -4.394, 9.411], [-6.283, -10.308, 9.582], [-10.432, -8.644, 11.25], [-4.055, -7.192, 11.346], [-6.404, -3.03, 11.33], [-8.301, -7.446, 11.388], [-2.117, -2.759, 11.458], [-8.337, -1.447, 11.478], [-4.348, -1.641, 11.489], [-5.979, -8.796, 11.791], [-6.576, -4.754, 13.523], [-8.896, -6.484, 13.607], [-7.773, -10.713, 13.719], [-11.018, -9.451, 13.746], [-3.535, -6.533, 13.774], [-8.432, -0.444, 13.811], [-5.296, -9.932, 13.902], [-5.004, -1.712, 13.936], [-1.894, -3.454, 14.022], [-6.095, -7.692, 14.193], [-5.134, -5.88, 15.501], [-8.404, -4.396, 15.477], [-6.78, -1.19, 15.571], [-4.258, -8.293, 15.61], [-9.342, -9.88, 15.626], [-2.688, -5.188, 15.604], [-0.835, -1.912, 15.623], [-11.879, -10.72, 15.667], [-7.695, -6.75, 15.649], [-3.534, -2.705, 15.674], [-4.261, -0.384, 15.702], [-10.132, -7.504, 15.681], [-6.903, -9.183, 15.775], [-5.992, -11.493, 15.77], [-5.931, -3.48, 15.771], [-1.765, -3.575, 17.348], [-3.481, -6.71, 17.346], [-5.964, -7.503, 17.365], [-6.832, -5.154, 17.325], [-10.169, -11.439, 17.41], [-7.642, -2.777, 17.356], [-9.314, -5.907, 17.354], [-4.309, -4.371, 17.364], [-11.003, -9.089, 17.38], [-5.126, -9.875, 17.386], [-8.514, -8.306, 17.396], [-8.451, -0.448, 17.42], [-2.648, -1.247, 17.433], [-5.108, -1.935, 17.442], [-7.683, -10.68, 17.457], [-5.968, -11.448, 19.15], [-10.16, -7.501, 19.118], [-5.978, -3.58, 19.127], [-7.64, -6.715, 19.108], [-3.462, -2.801, 19.139], [-11.825, -10.652, 19.147], [-6.797, -9.072, 19.118], [-2.623, -5.142, 19.1], [-6.813, -1.22, 19.15], [-4.301, -8.291, 19.118], [-8.474, -4.36, 19.114], [-4.307, -0.428, 19.181], [-5.14, -5.929, 19.108], [-0.964, -2.014, 19.138], [-9.329, -9.869, 19.15], [-1.804, -3.584, 20.87], [-10.156, -11.447, 20.891], [-5.969, -7.503, 20.861], [-7.631, -10.645, 20.874], [-3.47, -6.707, 20.855], [-7.651, -2.788, 20.877], [-2.638, -1.218, 20.878], [-10.989, -9.075, 20.867], [-6.819, -5.15, 20.862], [-8.481, -0.438, 20.878], [-8.472, -8.293, 20.858], [-4.309, -4.373, 20.862], [-5.126, -9.865, 20.871], [-9.306, -5.93, 20.857], [-5.146, -2.012, 20.877], [-10.145, -7.505, 22.594], [-5.982, -3.583, 22.615], [-5.969, -11.445, 22.607], [-3.485, -2.79, 22.605], [-11.821, -10.649, 22.61], [-7.64, -6.716, 22.606], [-2.647, -5.155, 22.605], [-6.821, -1.216, 22.629], [-6.803, -9.078, 22.608], [-8.487, -4.373, 22.621], [-4.303, -0.434, 22.602], [-4.291, -8.293, 22.606], [-0.968, -2.007, 22.619], [-9.3, -9.86, 22.605], [-5.126, -5.934, 22.609], [-10.146, -11.433, 24.355], [-5.963, -7.507, 24.34], [-1.822, -3.59, 24.346], [-3.453, -6.722, 24.373], [-7.661, -2.793, 24.366], [-7.642, -10.648, 24.334], [-10.981, -9.081, 24.341], [-6.808, -5.158, 24.35], [-2.655, -1.222, 24.338], [-8.47, -8.292, 24.346], [-4.3, -4.369, 24.359], [-8.494, -0.43, 24.361], [-9.343, -5.941, 24.345], [-5.141, -1.996, 24.35], [-5.116, -9.872, 24.344]]}}, {"contact_face": "(001)", "contact_strains_percent": [3.9, -2.0], "area_angstrom2": 98.6, "formula": "As28Ga57Ni97Sb29W23", "electron_barrier_eV": 0.15, "hole_barrier_eV": 0.27, "interface_energy_J_per_m2": 0.91, "rough_electron_barriers_at_the_semiconductors_upper_and_lower_faces_from_the_field_in_its_middle_eV": [0.0, 0.29], "k_mesh": [4, 2, 1], "largest_force_eV_per_angstrom": 0.044, "relaxation_settled": true, "thickest_mixed_layer_angstrom": 2.0, "contact_atoms": 120, "contact_atoms_over_3.6_angstrom_from_the_semiconductors": 73, "structure_from_the_learned_potential": {"lattice_angstrom": [[0.0, 5.905, 0.0], [-16.703, 0.0, 0.0], [1.214, -2.685, 43.273]], "species": ["Ni", "Ni", "Ni", "Ni", "Ni", "Ni", "Ni", "Ni", "Ni", "W", "Ni", "Ni", "W", "W", "Ni", "As", "W", "Ni", "W", "Ni", "Ni", "Ni", "Ni", "Ni", "Ni", "Ni", "Ni", "Ni", "Ni", "Ni", "Ga", "As", "As", "Ga", "Ga", "As", "Ga", "Ni", "Ga", "Sb", "Sb", "Ga", "Ga", "Sb", "Ga", "Sb", "As", "As", "Ga", "As", "As", "Ga", "Ga", "Ga", "Ga", "Ga", "Ga", "Ga", "Sb", "Sb", "Sb", "Sb", "As", "Ga", "As", "Ga", "As", "Ga", "As", "Ga", "Ga", "Sb", "Ga", "Sb", "Ga", "Sb", "Ga", "Sb", "As", "Ga", "As", "Ga", "As", "Ga", "As", "Ga", "Ga", "Sb", "Ga", "Sb", "Ga", "Sb", "Ga", "Sb", "As", "Ga", "As", "Ga", "As", "Ga", "As", "Ga", "Ga", "Sb", "Ga", "Sb", "Ga", "Sb", "Ga", "Sb", "As", "As", "As", "As", "Ga", "Ga", "Ga", "Ga", "Ga", "Ga", "Sb", "Ga", "Sb", "Ga", "Sb", "Sb", "Ga", "As", "Ga", "As", "As", "Ga", "As", "Ga", "Sb", "Sb", "Ga", "Sb", "Ga", "Ga", "Ga", "Sb", "Sb", "Ga", "Ni", "Ni", "Ni", "Ni", "Ni", "Ni", "Ni", "Ni", "Ni", "Ni", "Ni", "W", "Ni", "W", "W", "Ni", "Ni", "W", "Ni", "W", "Ni", "Ni", "W", "Ni", "Ni", "Ni", "Ni", "Ni", "Ni", "Ni", "Ni", "Ni", "Ni", "W", "W", "W", "Ni", "Ni", "Ni", "Ni", "Ni", "Ni", "Ni", "Ni", "Ni", "Ni", "Ni", "Ni", "W", "W", "W", "Ni", "Ni", "Ni", "Ni", "Ni", "Ni", "Ni", "Ni", "Ni", "Ni", "Ni", "Ni", "W", "W", "W", "Ni", "Ni", "Ni", "Ni", "Ni", "Ni", "Ni", "Ni", "Ni", "Ni", "Ni", "Ni", "W", "W", "W", "Ni", "Ni", "Ni", "Ni", "Ni", "Ni", "Ni", "Ni", "Ni"], "cartesian_positions_angstrom": [[-15.719, 4.675, -17.193], [-7.86, 3.473, -17.163], [-9.019, 1.125, -17.17], [-1.162, 5.872, -17.166], [-6.75, 5.855, -17.144], [-10.104, 4.686, -17.139], [-4.572, 4.664, -17.112], [-12.258, 5.91, -17.122], [-13.418, 3.489, -17.123], [-0.112, 2.31, -17.138], [-14.552, 1.159, -17.107], [-3.421, 1.172, -17.088], [-5.659, 2.32, -17.112], [-11.17, 2.326, -17.123], [-2.324, 3.509, -17.077], [-8.427, 5.222, -15.539], [-14.032, 5.271, -15.503], [-7.42, 1.641, -15.453], [-2.826, 5.331, -15.438], [-15.099, 2.98, -15.446], [-11.779, 4.114, -15.43], [-5.07, 0.546, -15.395], [-0.642, 4.086, -15.381], [-9.456, 2.958, -15.377], [-16.253, 0.57, -15.377], [-1.784, 1.697, -15.333], [-6.331, 4.102, -15.328], [-12.86, 1.682, -15.32], [-3.983, 2.968, -15.3], [-10.498, 0.568, -15.247], [-5.755, 2.214, -13.845], [-12.199, 5.694, -13.785], [-4.715, 4.782, -13.745], [-11.263, 2.601, -13.781], [-14.728, 1.492, -13.772], [-15.761, 4.559, -13.716], [-2.15, 3.413, -13.614], [-1.164, 5.747, -13.565], [-8.677, 1.531, -13.45], [-2.249, 1.387, -11.834], [-6.592, 1.453, -11.488], [-16.683, 5.666, -11.428], [-4.494, 5.795, -11.393], [-10.428, 1.808, -11.423], [-12.381, 5.999, -11.242], [-14.647, 1.407, -11.222], [-8.311, 4.724, -9.482], [-4.198, 4.334, -9.431], [-2.106, 2.908, -9.536], [-0.069, 4.363, -9.364], [-12.447, 4.456, -9.326], [-6.428, 3.14, -9.41], [-14.59, 3.184, -9.312], [-10.233, 3.265, -9.254], [-4.207, 5.767, -7.342], [-8.313, 5.78, -7.296], [-0.036, 5.807, -7.302], [-12.497, 5.86, -7.273], [-2.126, 1.457, -7.346], [-6.26, 1.497, -7.334], [-10.387, 1.498, -7.305], [-14.627, 1.48, -7.307], [-12.527, 4.429, -5.22], [-14.615, 3.055, -5.22], [-8.351, 4.429, -5.22], [-10.439, 3.055, -5.22], [-4.176, 4.429, -5.22], [-6.264, 3.055, -5.22], [-16.703, 4.429, -5.22], [-2.088, 3.055, -5.22], [-12.527, 5.803, -3.132], [-14.615, 1.476, -3.132], [-8.351, 5.803, -3.132], [-10.439, 1.476, -3.132], [-4.176, 5.803, -3.132], [-6.264, 1.476, -3.132], [-16.703, 5.803, -3.132], [-2.088, 1.476, -3.132], [-12.527, 4.429, -1.044], [-14.615, 3.055, -1.044], [-8.351, 4.429, -1.044], [-10.439, 3.055, -1.044], [-4.176, 4.429, -1.044], [-6.264, 3.055, -1.044], [-16.703, 4.429, -1.044], [-2.088, 3.055, -1.044], [-12.527, 5.803, 1.044], [-14.615, 1.476, 1.044], [-8.351, 5.803, 1.044], [-10.439, 1.476, 1.044], [-4.176, 5.803, 1.044], [-6.264, 1.476, 1.044], [-16.703, 5.803, 1.044], [-2.088, 1.476, 1.044], [-12.527, 4.429, 3.132], [-14.615, 3.055, 3.132], [-8.351, 4.429, 3.132], [-10.439, 3.055, 3.132], [-4.176, 4.429, 3.132], [-6.264, 3.055, 3.132], [-16.703, 4.429, 3.132], [-2.088, 3.055, 3.132], [-12.527, 5.803, 5.22], [-14.615, 1.476, 5.22], [-8.351, 5.803, 5.22], [-10.439, 1.476, 5.22], [-4.176, 5.803, 5.22], [-6.264, 1.476, 5.22], [-16.703, 5.803, 5.22], [-2.088, 1.476, 5.22], [-8.347, 4.379, 7.248], [-16.684, 4.402, 7.297], [-4.189, 4.42, 7.314], [-12.549, 4.458, 7.333], [-10.478, 3.087, 7.271], [-2.097, 3.057, 7.305], [-6.245, 3.016, 7.324], [-14.596, 3.021, 7.35], [-8.39, 5.814, 9.227], [-16.672, 5.825, 9.324], [-10.426, 1.481, 9.33], [-4.204, 5.774, 9.411], [-2.091, 1.384, 9.345], [-12.518, 5.839, 9.436], [-6.304, 1.432, 9.44], [-14.612, 1.517, 9.532], [-2.016, 3.026, 11.311], [-8.39, 4.627, 11.363], [-10.349, 3.063, 11.374], [-0.077, 4.509, 11.394], [-4.172, 4.225, 11.404], [-6.407, 3.155, 11.393], [-12.414, 4.359, 11.461], [-14.63, 3.126, 11.653], [-4.77, 1.069, 13.601], [-14.12, 0.707, 13.665], [-8.281, 5.721, 13.724], [-10.643, 1.65, 13.74], [-0.508, 5.131, 13.836], [-3.932, 4.028, 13.873], [-11.796, 4.772, 13.864], [-1.508, 2.301, 13.905], [-7.273, 2.714, 13.94], [-14.831, 3.565, 14.064], [-6.646, 0.783, 15.509], [-2.196, 4.352, 15.553], [-12.285, 0.835, 15.552], [-3.337, 1.983, 15.63], [-11.099, 3.242, 15.63], [-5.477, 3.201, 15.632], [-16.641, 3.215, 15.658], [-7.788, 4.418, 15.659], [-1.086, 0.712, 15.69], [-8.932, 1.987, 15.664], [-13.33, 4.396, 15.705], [-10.021, 5.544, 15.723], [-14.495, 2.004, 15.792], [-15.536, 5.565, 15.823], [-4.41, 5.544, 15.864], [-10.588, 1.415, 17.373], [-8.3, 0.264, 17.381], [-7.217, 2.588, 17.412], [-9.445, 3.784, 17.391], [-1.652, 2.585, 17.447], [-6.148, 4.943, 17.402], [-5.002, 1.446, 17.409], [-12.773, 2.61, 17.448], [-0.58, 4.911, 17.441], [-11.687, 4.958, 17.428], [-3.854, 3.726, 17.424], [-15.018, 3.764, 17.442], [-2.712, 0.226, 17.441], [-16.154, 1.418, 17.451], [-13.841, 0.251, 17.476], [-2.222, 4.343, 19.182], [-13.345, 4.361, 19.181], [-7.791, 4.35, 19.148], [-4.44, 5.538, 19.178], [-15.569, 5.544, 19.202], [-9.989, 5.557, 19.167], [-1.082, 0.823, 19.192], [-12.201, 0.837, 19.18], [-6.657, 0.827, 19.15], [-3.336, 1.974, 19.175], [-14.468, 1.99, 19.183], [-8.906, 1.992, 19.141], [-16.671, 3.191, 19.189], [-11.085, 3.202, 19.165], [-5.536, 3.195, 19.159], [-5.002, 1.403, 20.904], [-16.127, 1.411, 20.931], [-10.552, 1.416, 20.909], [-7.219, 2.59, 20.906], [-1.653, 2.586, 20.929], [-12.776, 2.596, 20.922], [-3.881, 3.767, 20.908], [-15.006, 3.773, 20.928], [-9.435, 3.778, 20.905], [-6.127, 4.939, 20.899], [-0.56, 4.937, 20.927], [-11.68, 4.952, 20.91], [-2.752, 0.23, 20.913], [-13.87, 0.244, 20.923], [-8.307, 0.24, 20.9], [-7.773, 4.363, 22.645], [-2.228, 4.352, 22.665], [-13.331, 4.369, 22.662], [-9.998, 5.545, 22.648], [-4.435, 5.54, 22.654], [-15.567, 5.546, 22.661], [-6.654, 0.813, 22.646], [-1.106, 0.811, 22.661], [-12.212, 0.829, 22.669], [-8.906, 1.986, 22.648], [-3.349, 1.986, 22.658], [-14.465, 1.996, 22.676], [-5.522, 3.191, 22.652], [-16.67, 3.187, 22.673], [-11.086, 3.194, 22.654], [-10.542, 1.406, 24.419], [-4.99, 1.4, 24.397], [-16.166, 1.392, 24.391], [-12.758, 2.603, 24.404], [-7.213, 2.585, 24.362], [-1.674, 2.583, 24.404], [-9.44, 3.774, 24.379], [-3.88, 3.779, 24.429], [-14.988, 3.786, 24.391], [-11.673, 4.951, 24.412], [-6.117, 4.941, 24.403], [-0.57, 4.936, 24.399], [-8.305, 0.226, 24.394], [-2.754, 0.235, 24.416], [-13.881, 0.242, 24.406]]}, "structure_relaxed_in_r2scan": {"lattice_angstrom": [[0.0, 5.905, 0.0], [-16.703, 0.0, 0.0], [1.212, -2.692, 43.241]], "species": ["Ni", "Ni", "Ni", "Ni", "Ni", "Ni", "Ni", "Ni", "Ni", "W", "Ni", "Ni", "W", "W", "Ni", "As", "W", "Ni", "W", "Ni", "Ni", "Ni", "Ni", "Ni", "Ni", "Ni", "Ni", "Ni", "Ni", "Ni", "Ga", "As", "As", "Ga", "Ga", "As", "Ga", "Ni", "Ga", "Sb", "Sb", "Ga", "Ga", "Sb", "Ga", "Sb", "As", "As", "Ga", "As", "As", "Ga", "Ga", "Ga", "Ga", "Ga", "Ga", "Ga", "Sb", "Sb", "Sb", "Sb", "As", "Ga", "As", "Ga", "As", "Ga", "As", "Ga", "Ga", "Sb", "Ga", "Sb", "Ga", "Sb", "Ga", "Sb", "As", "Ga", "As", "Ga", "As", "Ga", "As", "Ga", "Ga", "Sb", "Ga", "Sb", "Ga", "Sb", "Ga", "Sb", "As", "Ga", "As", "Ga", "As", "Ga", "As", "Ga", "Ga", "Sb", "Ga", "Sb", "Ga", "Sb", "Ga", "Sb", "As", "As", "As", "As", "Ga", "Ga", "Ga", "Ga", "Ga", "Ga", "Sb", "Ga", "Sb", "Ga", "Sb", "Sb", "Ga", "As", "Ga", "As", "As", "Ga", "As", "Ga", "Sb", "Sb", "Ga", "Sb", "Ga", "Ga", "Ga", "Sb", "Sb", "Ga", "Ni", "Ni", "Ni", "Ni", "Ni", "Ni", "Ni", "Ni", "Ni", "Ni", "Ni", "W", "Ni", "W", "W", "Ni", "Ni", "W", "Ni", "W", "Ni", "Ni", "W", "Ni", "Ni", "Ni", "Ni", "Ni", "Ni", "Ni", "Ni", "Ni", "Ni", "W", "W", "W", "Ni", "Ni", "Ni", "Ni", "Ni", "Ni", "Ni", "Ni", "Ni", "Ni", "Ni", "Ni", "W", "W", "W", "Ni", "Ni", "Ni", "Ni", "Ni", "Ni", "Ni", "Ni", "Ni", "Ni", "Ni", "Ni", "W", "W", "W", "Ni", "Ni", "Ni", "Ni", "Ni", "Ni", "Ni", "Ni", "Ni", "Ni", "Ni", "Ni", "W", "W", "W", "Ni", "Ni", "Ni", "Ni", "Ni", "Ni", "Ni", "Ni", "Ni"], "cartesian_positions_angstrom": [[-15.728, 4.689, -17.164], [-7.87, 3.467, -17.153], [-9.016, 1.14, -17.162], [-1.155, 5.878, -17.148], [-6.751, 5.865, -17.137], [-10.104, 4.69, -17.135], [-4.579, 4.682, -17.105], [-12.257, 5.92, -17.104], [-13.42, 3.512, -17.094], [-0.124, 2.308, -17.126], [-14.545, 1.146, -17.084], [-3.412, 1.164, -17.064], [-5.661, 2.322, -17.095], [-11.172, 2.343, -17.1], [-2.332, 3.53, -17.066], [-8.428, 5.235, -15.548], [-14.04, 5.266, -15.487], [-7.421, 1.624, -15.423], [-2.815, 5.334, -15.429], [-15.124, 2.985, -15.454], [-11.77, 4.148, -15.415], [-5.067, 0.538, -15.392], [-0.666, 4.049, -15.35], [-9.44, 2.97, -15.349], [-16.255, 0.567, -15.355], [-1.782, 1.704, -15.322], [-6.345, 4.1, -15.322], [-12.848, 1.673, -15.306], [-3.982, 2.986, -15.319], [-10.475, 0.574, -15.223], [-5.712, 2.225, -13.854], [-12.215, 5.719, -13.774], [-4.691, 4.785, -13.748], [-11.289, 2.629, -13.78], [-14.726, 1.521, -13.772], [-15.761, 4.567, -13.706], [-2.166, 3.412, -13.594], [-1.174, 5.71, -13.532], [-8.702, 1.503, -13.438], [-2.259, 1.401, -11.831], [-6.568, 1.45, -11.528], [-16.715, 5.659, -11.403], [-4.464, 5.774, -11.402], [-10.46, 1.83, -11.423], [-12.395, 5.998, -11.238], [-14.671, 1.39, -11.225], [-8.313, 4.737, -9.488], [-4.197, 4.32, -9.424], [-2.105, 2.89, -9.52], [-0.083, 4.356, -9.34], [-12.455, 4.454, -9.32], [-6.432, 3.141, -9.426], [-14.6, 3.181, -9.33], [-10.239, 3.28, -9.252], [-4.212, 5.76, -7.34], [-8.312, 5.781, -7.294], [-0.032, 5.811, -7.293], [-12.5, 5.861, -7.272], [-2.13, 1.445, -7.331], [-6.266, 1.499, -7.345], [-10.386, 1.496, -7.316], [-14.624, 1.485, -7.314], [-12.527, 4.429, -5.22], [-14.615, 3.055, -5.22], [-8.351, 4.429, -5.22], [-10.439, 3.055, -5.22], [-4.176, 4.429, -5.22], [-6.264, 3.055, -5.22], [-16.703, 4.429, -5.22], [-2.088, 3.055, -5.22], [-12.527, 5.803, -3.132], [-14.615, 1.476, -3.132], [-8.351, 5.803, -3.132], [-10.439, 1.476, -3.132], [-4.176, 5.803, -3.132], [-6.264, 1.476, -3.132], [-16.703, 5.803, -3.132], [-2.088, 1.476, -3.132], [-12.527, 4.429, -1.044], [-14.615, 3.055, -1.044], [-8.351, 4.429, -1.044], [-10.439, 3.055, -1.044], [-4.176, 4.429, -1.044], [-6.264, 3.055, -1.044], [-16.703, 4.429, -1.044], [-2.088, 3.055, -1.044], [-12.527, 5.803, 1.044], [-14.615, 1.476, 1.044], [-8.351, 5.803, 1.044], [-10.439, 1.476, 1.044], [-4.176, 5.803, 1.044], [-6.264, 1.476, 1.044], [-16.703, 5.803, 1.044], [-2.088, 1.476, 1.044], [-12.527, 4.429, 3.132], [-14.615, 3.055, 3.132], [-8.351, 4.429, 3.132], [-10.439, 3.055, 3.132], [-4.176, 4.429, 3.132], [-6.264, 3.055, 3.132], [-16.703, 4.429, 3.132], [-2.088, 3.055, 3.132], [-12.527, 5.803, 5.22], [-14.615, 1.476, 5.22], [-8.351, 5.803, 5.22], [-10.439, 1.476, 5.22], [-4.176, 5.803, 5.22], [-6.264, 1.476, 5.22], [-16.703, 5.803, 5.22], [-2.088, 1.476, 5.22], [-8.346, 4.378, 7.237], [-16.678, 4.407, 7.295], [-4.193, 4.437, 7.314], [-12.555, 4.475, 7.332], [-10.485, 3.104, 7.27], [-2.103, 3.074, 7.308], [-6.241, 3.024, 7.326], [-14.594, 3.02, 7.36], [-8.391, 5.816, 9.204], [-16.677, 5.833, 9.318], [-10.417, 1.49, 9.313], [-4.199, 5.767, 9.432], [-2.096, 1.384, 9.326], [-12.51, 5.853, 9.443], [-6.304, 1.428, 9.434], [-14.614, 1.531, 9.553], [-2.007, 3.007, 11.309], [-8.388, 4.644, 11.351], [-10.339, 3.055, 11.371], [-0.104, 4.537, 11.4], [-4.175, 4.211, 11.404], [-6.414, 3.152, 11.39], [-12.386, 4.377, 11.443], [-14.629, 3.177, 11.652], [-4.744, 1.062, 13.629], [-14.128, 0.613, 13.706], [-8.277, 5.654, 13.725], [-10.629, 1.675, 13.772], [-0.547, 5.14, 13.85], [-3.956, 4.055, 13.874], [-11.8, 4.757, 13.873], [-1.513, 2.293, 13.94], [-7.268, 2.693, 13.976], [-14.842, 3.492, 14.06], [-6.651, 0.77, 15.511], [-2.193, 4.337, 15.55], [-12.262, 0.859, 15.566], [-3.347, 1.985, 15.647], [-11.116, 3.262, 15.639], [-5.468, 3.189, 15.642], [-16.634, 3.215, 15.667], [-7.781, 4.405, 15.668], [-1.102, 0.701, 15.707], [-8.952, 1.993, 15.682], [-13.358, 4.39, 15.681], [-10.009, 5.541, 15.721], [-14.485, 1.977, 15.81], [-15.568, 5.563, 15.836], [-4.401, 5.538, 15.874], [-10.582, 1.411, 17.377], [-8.31, 0.26, 17.387], [-7.22, 2.59, 17.412], [-9.448, 3.806, 17.4], [-1.652, 2.58, 17.44], [-6.142, 4.948, 17.408], [-5.0, 1.427, 17.408], [-12.773, 2.613, 17.446], [-0.589, 4.904, 17.456], [-11.694, 4.966, 17.42], [-3.855, 3.74, 17.437], [-15.019, 3.771, 17.439], [-2.721, 0.226, 17.462], [-16.15, 1.403, 17.457], [-13.852, 0.244, 17.474], [-2.214, 4.327, 19.194], [-13.338, 4.348, 19.177], [-7.783, 4.339, 19.148], [-4.441, 5.536, 19.177], [-15.573, 5.54, 19.195], [-9.991, 5.555, 19.159], [-1.088, 0.832, 19.198], [-12.208, 0.848, 19.171], [-6.662, 0.838, 19.152], [-3.338, 1.985, 19.182], [-14.468, 2.002, 19.185], [-8.908, 2.003, 19.144], [-16.669, 3.182, 19.197], [-11.089, 3.191, 19.164], [-5.537, 3.182, 19.158], [-4.991, 1.388, 20.906], [-16.119, 1.395, 20.93], [-10.549, 1.398, 20.905], [-7.221, 2.588, 20.9], [-1.657, 2.584, 20.926], [-12.778, 2.593, 20.92], [-3.892, 3.78, 20.907], [-15.011, 3.786, 20.927], [-9.447, 3.793, 20.9], [-6.129, 4.948, 20.9], [-0.557, 4.949, 20.931], [-11.683, 4.961, 20.902], [-2.754, 0.216, 20.917], [-13.871, 0.23, 20.917], [-8.311, 0.228, 20.896], [-7.772, 4.35, 22.636], [-2.223, 4.337, 22.658], [-13.32, 4.359, 22.655], [-10.005, 5.545, 22.639], [-4.44, 5.538, 22.649], [-15.564, 5.548, 22.657], [-6.665, 0.825, 22.64], [-1.113, 0.823, 22.655], [-12.224, 0.84, 22.665], [-8.91, 1.994, 22.641], [-3.35, 1.997, 22.659], [-14.466, 2.007, 22.67], [-5.526, 3.181, 22.647], [-16.67, 3.174, 22.665], [-11.088, 3.179, 22.65], [-10.542, 1.393, 24.412], [-4.989, 1.387, 24.385], [-16.158, 1.381, 24.386], [-12.766, 2.598, 24.397], [-7.219, 2.583, 24.353], [-1.671, 2.586, 24.396], [-9.449, 3.788, 24.371], [-3.882, 3.793, 24.423], [-14.994, 3.8, 24.377], [-11.675, 4.962, 24.408], [-6.122, 4.944, 24.389], [-0.574, 4.951, 24.382], [-8.314, 0.219, 24.383], [-2.757, 0.226, 24.404], [-13.884, 0.227, 24.407]]}}], "notes_on_the_results": {"notes": ["at electron barriers under 0.19 eV the Fermi level is inside r²SCAN's own conduction band, whose electrons may hold the barrier up", "in 2 of its 4 cells the two crystals have mixed, so the interface isn't abrupt: the barrier there is that of the mixed layer found, and not of the contact's own crystal and face, and the interface energy includes the heat of that reaction, as far as this thin cell and short search let it go", "the search could add or remove atoms at the chemical potentials given, as if from a reservoir, and the interface energy includes what that gained; had the two crystals been their only source, with pure elements left over or the alloy's proportions shifted, the same cells would give 0.82 J/m², or less if those elements reacted in turn"]}, "run_times": ["structure search with the learned potential PET-MAD, 8 runs (170 to 234 atoms): 797 to 2,255 s each on 16 vCPUs (AMD EPYC, Intel Xeon).", "r²SCAN relaxation in our DFT code, 4 runs (219 to 234 atoms): 226 to 443 s each on 60 vCPUs (AMD EPYC, Intel Xeon).", "r²SCAN single point in our DFT code (225 atoms): 2,048 s on 60 vCPUs (Intel Xeon).", "r²SCAN single point in our DFT code, 3 runs (219 to 234 atoms): 250 to 294 s each on 60 vCPUs (AMD EPYC)."]}